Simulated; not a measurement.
{"formula": "Ba2InZrO6", "space_group": "P4/mmm", "property": "orbital make-up of the electronic states", "method": {"name": "r²SCAN, with Löwdin's projections of the states", "program": "our DFT code", "known_error": "In our tests on 61 crystals, our DFT code and VASP agreed within 0.05 eV on a centre and 1 point on a share nine times in ten, but another choice of orbitals often changes a share by 10 to 60% of itself, and typically moves a centre by 0.1 eV, or by 0.3 for an early metal's d and 0.7 for a metal's p."}, "notes": ["Our DFT code projects the states on free atoms' orbitals, made orthogonal by Löwdin's method, and our own script averages over energy, so counts and shares are approximate.", "A shell's centre is the mean energy of the middle 80% of its filled states, over all its element's atoms, and its marks are the means around their 10% and 90% points. Its count includes its share of the bonds, so a formally empty shell has one too.", "What a shell has below the lowest energy that is counted, as in the 2s bands of N, O and F, is left out, so its count can be short.", "Energies are from the Fermi level, and states are counted down to −12 eV, or −17 for Ba 5p and In 5s. A shell may have gaps between its marks, so its centre is a mean and needn't be a level. Weight in a distant band can pull a mark far out, and the centre too.", "Densities of states are of both spins, and are converged to about 5%, except beside narrow peaks and in dips. Those at the Fermi level are averaged over about 0.1 eV, so beside a steep edge they take in its tail.", "The rest of the states lies in shells that aren't named, such as most elements' outer s, or in no orbital, as between the atoms. Most metals' empty p shells aren't projected on, so their neighbours' counts and shares take in part of that weight.", "The empty d shell of Ba is projected on for the shares, and not for the counts.", "The d shell of Ba is wide enough to take in part of the neighbours' states, so its weight at the Fermi level can be too high.", "These states are calculated without spin–orbit coupling, which would split Ba 5p and In 5p.", "The remaining notes are on the crystal's structure and ground state.", "r²SCAN can give a metal moments that are too large, or that the real one lacks, and can choose the wrong order."], "caution": "The crystal's structure or ground state is in some doubt; see the notes after the results.", "structure": {"cell": {"a": 4.219, "c": 8.438}, "sites": [["Ba", "2g", 0, 0, 0.2433], ["In", "1c", 0.5, 0.5, 0], ["Zr", "1d", 0.5, 0.5, 0.5], ["O", "2e", 0, 0.5, 0.5], ["O", "2f", 0, 0.5, 0], ["O", "2h", 0.5, 0.5, 0.2552]], "relaxed_in": "r²SCAN", "starting_structure": "a calculated one from the Alexandria database"}, "values": {"filled_shells": {"Ba 5p": {"electrons_per_atom": 5.9, "centre_eV": -10.49, "lower_mark_eV": -10.7, "upper_mark_eV": -9.9}, "In 5s": {"electrons_per_atom": 0.5, "centre_eV": -4.92, "lower_mark_eV": -7.4, "upper_mark_eV": -3.1}, "In 5p": {"electrons_per_atom": 0.7, "centre_eV": -2.91, "lower_mark_eV": -6.8, "upper_mark_eV": -1.2}, "Zr 4d": {"electrons_per_atom": 1.9, "centre_eV": -2.63, "lower_mark_eV": -4.2, "upper_mark_eV": -1.5}, "O 2p": {"electrons_per_atom": 5.0, "centre_eV": -1.51, "lower_mark_eV": -3.4, "upper_mark_eV": -0.4}}, "states_at_the_fermi_level_per_eV_per_atom": 0.48, "mean_states_per_eV_per_atom_in_ranges_from_the_fermi_level": {"−1.5 to 0 eV": 1.2, "−0.3 to 0 eV": 0.76, "0 to 0.3 eV": 0.3, "0 to 1.5 eV": 0.067}, "shares_at_the_fermi_level_percent": {"O 2p": 95, "Ba 5d": 1, "the rest": 3}, "states_at_the_fermi_level_per_eV_per_atom_of_its_element": {"Ba 5d": 0.03, "In 5s": 0.002, "In 5p": 0.013, "Zr 4d": 0.01, "O 2p": 0.77}}, "ground_state": {"method": "r²SCAN", "program": "our DFT code", "energy_above_hull_meV_per_atom": 68, "magnetic_order": "ferromagnetic"}, "notes_on_the_results": {"notes": ["Within 1.5 eV of the Fermi level the density of states, per eV and atom and averaged over about 0.1 eV, is highest (1.49) at −0.70 eV. It stays above half of that from −1.98 to −0.18 eV, which reaches beyond those 1.5 eV. Within 1.5 eV of the Fermi level it is lowest (0.000) at the upper end of that range.", "The remaining notes are on the crystal's structure and ground state.", "The crystal's carriers and moments are those of holes in its anions' p bands. A functional without exact exchange spreads such holes too far, and so can a hybrid on the same symmetric structure. A real crystal would probably trap them, on single anions or in bonds between two, and not be a magnetic metal."]}, "run_times": {"this_property": ["Our DFT code, r²SCAN single point with density of states, 2 runs (10 atoms, 405 k-points, 2,048-point k-mesh for the density of states, spin-polarised): 31 to 35 s each on 16 vCPUs.", "Of these, the runs added for the analysis of the shells (methods run: r²SCAN) used 8.3 vCPU-minutes.", "Of these, the runs added for the analysis of the Fermi level (methods run: r²SCAN) used 9.3 vCPU-minutes.", "A calculation may also rest on runs that weren't added for it."]}}